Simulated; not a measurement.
{"step": "RuO(CH2CHCHCH2)* → RuO* + CH2CHCHCH2*", "face": "Ru(10-11)", "about": "Part of a network of reactions for the thermal atomic layer deposition of Ru on itself. The slab was cut from the crystal at rev-vdW-DF2's lattice (a = 2.711, c = 4.276 Å), and is 6.5 Å thick, with its lowest 50% of atoms held. In rev-vdW-DF2 its surface energy is 10% above that of the lowest face that was tried, (0001). In rev-vdW-DF2's tests of this slab with Cl, CO and an adatom, a finer k-mesh than the energies' moved an energy of adsorption by up to 0.02 eV (1.0%), a wider cell (where the site was the same) by 0.008 eV (0.4%), and more held layers by 0.09 eV (4.8%), where the percentages are of those energies' mean size.", "method": "Plane-wave PAW DFT in our DFT code. rev-vdW-DF2 made the structures and vibrations, from starts that learned potentials proposed, and r²SCAN+rVV10, optB88-vdW and RPBE are single points on those structures. optB88-vdW is close kin to rev-vdW-DF2, so their agreement shows little, and RPBE has no dispersion, so it binds large fragments too weakly. A star marks what is adsorbed. Each fragment is alone in its cell on a clean face, where a film that grows is crowded and rough. Energies are electronic, with no zero-point energy unless they say so. The slab is Ru56, with its lowest 28 atoms held, in a cell of 0.93 nm² by 22.5 Å, with a dipole correction. Its k-mesh is 2×2 shifted for structures and 3×3 for energies, which are extrapolated from a Gaussian smearing of 0.2 eV. Each energy had a search for lower electronic states. rev-vdW-DF2's also tested for a magnet, and the other methods have spin only where it found one. Wavenumbers are with the slab held still, so by the reduced mass the stretch of a bond to one of its atoms is too low, by up to about half where that atom is much the lighter. Reactants and products are each at their lowest found, and apart, from runs that aren't among those timed here. Atoms count as bonded within 1.22 times the sum of their covalent radii plus 0.1 Å, and hollows of different stacking aren't told apart.", "search": "The learned potential PET-MAD began 32 scans, and refined the lowest, which it also tried at 24 other places. Another learned potential climbed from 32 copies of the lowest tops. DFT tried 4 of the lowest paths, and a lower one may exist. Moves between sites and conformers are taken to be faster than the step. One calculator jumped between all these structures, which is the likely cause of any warning on its trajectory's energy.", "known_errors": ["Against 15 barriers of small molecules on Ru, Rh, Ir and NiAl, derived from measurements (three are those of functionals that match molecular beams, one of them RPBE), the mean absolute error was 0.41 eV (46% of the mean size) in rev-vdW-DF2, 0.50 (55%) in r²SCAN+rVV10, 0.35 (39%) in optB88-vdW and 0.16 (18%) in RPBE. On average rev-vdW-DF2 put the 7 from the gas 0.56 eV (77%) too low, the 5 splittings on the surface 0.29 eV (31%) too low and the 3 recombinations 0.28 eV (22%) too high. In rev-vdW-DF2, 29 differences between them of over 0.2 eV (0.87 on average) were 58% off, and 86% had the right sign. So rev-vdW-DF2 missed our pass mark (0.2 eV and 25%, with differences under 50% off and 85% right in sign). RPBE met it. Trends between faces are barely tested. No measured case had a halogen, a precursor or a large ligand, or was on Mo or a silicide.", "In all 26 whole reactions that were checked against tabulated enthalpies (of metal halides, carbonyls and RuO₄), all four methods put the way from the gaseous precursor to the film too far uphill, by a mean 1.6 to 1.9 eV a molecule (47% to 57% of the mean size). Their spread doesn't show this error, and how it's shared among the steps is unknown.", "A random 162 steps were searched again on PET-MAD alone, about three times as hard and from another seed. In rev-vdW-DF2 its top was over 0.1 eV lower (about 14% of a typical barrier) in 24, and that much higher in 11. Only 10 of the lower ones were converged saddles that lead to the products, and those were at most 0.5 eV lower.", "As a test of the program alone, VASP made r²SCAN+rVV10 single points on the same structures for 1099 steps of smaller fragments without spin. Its barriers differed from our DFT code's by a mean 0.004 eV (0.6% of their mean size), and by at most 0.03."], "outcome": "The top is a saddle that was converged on DFT's forces, with a negative curvature along its mode. DFT relaxations from its two sides gave the structures before and after it. Those could stop at 0.05 eV/Å, so either may be a shelf and no true minimum.", "top_above_the_reactants_eV": {"rev-vdW-DF2": 0.98, "r²SCAN+rVV10": 1.06, "optB88-vdW": 1.01, "RPBE": 1.07, "range": "0.09 eV, 9% of their mean size (0.08 eV without RPBE)"}, "reaction_energy_eV": {"rev-vdW-DF2": -0.01, "r²SCAN+rVV10": -0.04, "optB88-vdW": 0.07, "RPBE": 0.0, "range": "0.11 eV, of values near zero (0.11 eV without RPBE)", "signs": "differ"}, "rates": {"about": "By transition-state theory, at kT/h over the highest in free energy of the top and the two sides, with no tunnelling, diffusion or count of equivalent paths. Where two fragments meet, a constant is per site, and is to be multiplied by both coverages. The adsorbate's atoms vibrate harmonically on a rigid slab, with imaginary modes and those under 50 cm⁻¹ raised to that, which understates the entropy of what is loosely bound.", "°C": [200, 300, 400], "forward": {"rev-vdW-DF2_zero_point_change_to_the_top_eV": -0.05, "rev-vdW-DF2_prefactor_over_the_top_at_300_°C_per_s": "5.6e+12", "log10_rate_constant_per_s": {"rev-vdW-DF2": [2.8, 4.6, 5.8], "r²SCAN+rVV10": [2.0, 3.9, 5.2], "optB88-vdW": [2.5, 4.3, 5.6], "RPBE": [1.8, 3.7, 5.1], "range": [1.0, 0.9, 0.7], "range_without_RPBE": [0.8, 0.7, 0.6]}}, "backward": {"rev-vdW-DF2_zero_point_change_to_the_top_eV": -0.05, "rev-vdW-DF2_prefactor_over_the_top_at_300_°C_per_s": "1.0e+13", "log10_rate_constant_per_s": {"rev-vdW-DF2": [3.0, 4.8, 6.0], "r²SCAN+rVV10": [1.8, 3.8, 5.2], "optB88-vdW": [3.4, 5.1, 6.3], "RPBE": [2.1, 4.0, 5.4], "range": [1.6, 1.3, 1.1], "range_without_RPBE": [1.6, 1.3, 1.1]}}}, "in_rev-vdW-DF2": {"apart": {"RuO(CH2CHCHCH2)*": "Ru to 5 Ru; C to 2 Ru; C to 1 Ru (×2); O to 2 Ru", "RuO*": "Ru to 4 Ru; O to 2 Ru", "CH2CHCHCH2*": "C to 2 Ru (×4); H to 1 Ru"}, "along_the_path": {"before": {"eV_against_the_top_on_the_structures_mesh": -0.2, "parting_Ru1–C2_Å": 2.39, "bonded": "Ru to 4 Ru; C to 1 Ru (×3); C to 2 Ru; O to 2 Ru"}, "top": {"eV_against_the_top_on_the_structures_mesh": 0.0, "parting_Ru1–C2_Å": 3.2, "bonded": "Ru to 4 Ru; C to 3 Ru; C to 1 Ru (×2); C to 2 Ru; O to 2 Ru"}, "after": {"eV_against_the_top_on_the_structures_mesh": -0.44, "parting_Ru1–C2_Å": 4.79, "bonded": "Ru to 4 Ru; C to 2 Ru (×3); C to 1 Ru; H to 1 Ru; O to 2 Ru"}}, "at_the_top": {"bonds_to_the_slab_Å": {"Ru1–Ru(s)": [2.45, 2.48, 2.57, 2.58], "C2–Ru(s)": [2.35, 2.43, 2.52], "C5–Ru(s)": [2.13], "C7–Ru(s)": [2.2], "C9–Ru(s)": [2.2, 2.47], "O12–Ru(s)": [2.03, 2.04]}, "own_bonds_Å": {"C2–C5": 1.47, "C5–C7": 1.47, "C7–C9": 1.45, "Ru1–O12": 1.95}, "bader_charge_e": -1.14, "bader_charges_e": {"Ru1": 0.25, "C2": -0.25, "C5": -0.11, "C7": -0.11, "C9": -0.22, "O12": -0.85}, "work_function_eV": {"clean": 5.2, "with_it": 4.31}, "d_band_centre_of_the_bonded_atoms_when_clean_eV": -1.38, "largest_move_of_a_slab_atom_Å": 0.14, "wavenumbers_cm-1": "81i 94 116 131 137 173 268 310 326 332 386 392 422 475 520 529 682 734 792 850 954 966 993 1059 1124 1146 1228 1282 1331 1364 2630 2647 2675 2952 2959 3067", "structure_Å": "Ru1 0.00 0.00 1.55; C2 1.82 -2.63 1.73; H3 2.89 -2.68 2.09; H4 1.35 -1.79 2.30; C5 1.10 -3.92 1.81; H6 1.66 -4.76 2.24; C7 -0.36 -3.92 2.00; H8 -0.77 -3.05 2.53; C9 -1.19 -5.10 1.95; H10 -2.09 -5.11 2.57; H11 -0.65 -6.08 1.95; O12 0.00 1.95 1.47; Ru(s) 1.16 1.55 -0.16; Ru(s) 1.23 -1.26 -0.19; Ru(s) -1.47 -1.27 0.05; Ru(s) -1.47 1.56 0.12; Ru(s) 1.16 -3.95 -0.31; Ru(s) 3.44 -2.57 0.03; Ru(s) -1.48 -3.92 0.11; Ru(s) -1.43 -6.63 0.03"}}, "run_times": ["a search for a fragment's poses with the learned potential PET-MAD (68 atoms): 565 s on 16 vCPUs (AMD EPYC).", "a search for a step's saddles with the learned potential PET-MAD (68 atoms): 2,082 s on 16 vCPUs (AMD EPYC).", "rev-vdW-DF2 search for a saddle and its ends in our DFT code, with the learned potential PET-MAD choosing the steps, 2 runs (68 atoms): 295 to 1,752 s each on 16 vCPUs (AMD EPYC, Intel Xeon).", "rev-vdW-DF2 relaxation of a slab in our DFT code (56 atoms): 27 s on 16 vCPUs (AMD EPYC).", "rev-vdW-DF2 single point on a slab in our DFT code, with a search for lower electronic states, 3 runs (56 to 68 atoms): 19 to 910 s each on 16 vCPUs (AMD EPYC, Intel Xeon).", "r²SCAN+rVV10 single point on a slab in our DFT code, with a search for lower electronic states, 2 runs (56 to 68 atoms): 134 to 225 s each on 16 vCPUs (AMD EPYC, Intel Xeon).", "optB88-vdW single point on a slab in our DFT code, with a search for lower electronic states, 2 runs (56 to 68 atoms): 45 to 49 s each on 16 vCPUs (AMD EPYC).", "RPBE single point on a slab in our DFT code, with a search for lower electronic states, 2 runs (56 to 68 atoms): 48 to 65 s each on 16 vCPUs (Intel Xeon).", "searches for saddles and their ends with a learned potential, and not DFT (68 atoms): 33 s on one shared H100.", "rev-vdW-DF2 force constants of an adsorbate by finite differences in our DFT code, 2 runs (68 atoms): 1,386 to 1,390 s each on 16 vCPUs (Intel Xeon)."]}